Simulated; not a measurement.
{"guest": "W", "face": "Rh(110)", "about": "W in place of Rh, from the face inwards. That bears on whether it gathers at the face of a growing film of Rh, or is buried in it.", "method": "Plane-wave PAW DFT in VASP 6.6.1, with its usual datasets at 450 eV. rev-vdW-DF2 made the structures, from the proposals of the learned potential PET-MAD. RPBE, BEEF-vdW and r²SCAN+rVV10 are single points on those, with all lengths scaled to each one's own lattice. The face is an ideal one, in a small cell with no other defect, and energies are electronic unless they say otherwise. The slab is Rh48, 9.3 Å thick with its lowest 12 atoms held, in a cell of 0.61 nm² by 22.9 Å. Its k-mesh is 3×3 for structures and 4×4 shifted for energies, which are extrapolated from a Gaussian smearing of 0.2 eV, and have a dipole correction. The slab's runs have no spin, and each state was tested for a magnet from one start in rev-vdW-DF2. Against rev-vdW-DF2's, lengths are +1.2% in RPBE, +1.2% in BEEF-vdW, -0.3% in r²SCAN+rVV10. The guest is counted from solid W, and the atom that it replaces from solid Rh.", "search": "One Rh atom was replaced in each of 4 of its planes. At each site, PET-MAD relaxed 32 starts up to 1.5 Å off the site, and DFT the lowest one or two that stayed within 2.4 Å of it and left the other atoms on theirs. Any structure in which whole planes of the film had slid was set aside, even if lower, since these values are for the unfaulted film. The guest may be lower between the atoms, on top of the face, or where a neighbour has filled the site, none of which is sought here, and nor is any barrier.", "known_errors": ["Our check against measurements, mostly quoted ones, had only lone atoms in pure metals, with no halogen and only two on a lattice site. It added the interstitials' zero-point energies. For the deepest H's energy against the enthalpy of solution in the bulk, in 14 cases (H), rev-vdW-DF2 was off by a mean 0.11 eV (24% of their mean size), and by 21% in the changes between them, which met our mark. The first figure is 42% in RPBE, 52% in BEEF-vdW and 23% in r²SCAN+rVV10. For the face's state against the deepest, beside the enthalpy of segregation, in 15 cases (C, S, Si and H), rev-vdW-DF2 was off by a mean 0.29 eV (23% of their mean size), and by 56% in the changes between them, which missed our mark. The first figure is 25% in RPBE, 25% in BEEF-vdW and 30% in r²SCAN+rVV10. Those on a lattice site were off by 0.70 eV (50%) and 0.75 eV (79%), against measurements that we had marked beforehand as weak.", "In random samples, the differences between a case's states and tops moved by a mean 0.01 eV (1% of their mean size) and at most 0.10 eV, in 174 cases, with two more k-points each way in rev-vdW-DF2. Lone atoms' formation energies then moved by a mean 0.01 eV (1% of their mean size) and at most 0.14 eV, in 171 cases. The Bader charges' grid wasn't tested.", "Our DFT code, a second code with its own datasets, differed on the energies between states and tops by a mean 0.02 eV (1% of their mean size) and at most 0.14 eV, in 122 cases, and in r²SCAN+rVV10 by a mean 0.02 eV (1% of their mean size) and at most 0.15 eV, in 122 cases. It didn't repeat the formation energies.", "On lattice sites, a larger slab moved those differences in rev-vdW-DF2 by a mean 0.11 eV (13% of their mean size) and at most 0.53 eV, in 18 cases, and the formation energies by a mean 0.09 eV (5% of their mean size) and at most 0.59 eV, in 20 cases.", "Between the atoms, a larger slab moved those differences in rev-vdW-DF2 by a mean 0.08 eV (4% of their mean size) and at most 0.37 eV, in 9 cases, and the formation energies by a mean 0.05 eV (4% of their mean size) and at most 0.20 eV, in 9 cases.", "With three times the starts, on the same potential, 1 of 119 states and 1 of 15 tops were new or over 0.05 eV lower."], "sites": [{"site_under_the_outermost_atoms_Å": 0.0, "the_guest_lies": "in the site", "formation_energy_eV": {"rev-vdW-DF2": -0.42, "RPBE": -0.32, "BEEF-vdW": -0.22, "r²SCAN+rVV10": -0.42, "range": "0.20 eV, 58% of their mean size", "signs": "agree"}, "energy_over_that_at_5.2_Å_eV": {"rev-vdW-DF2": 0.68, "RPBE": 0.76, "BEEF-vdW": 0.83, "r²SCAN+rVV10": 0.66, "range": "0.17 eV, 23% of their mean size", "signs": "agree"}, "in_rev-vdW-DF2": {"move_off_the_site_Å": 0.1, "height_over_the_clean_face's_outermost_atoms_Å": -0.1, "nearest_neighbours_Å": {"Rh": [2.48, 2.54, 2.54, 2.54, 2.54, 2.64, 2.64]}, "bader_charge_e": 0.9, "largest_move_of_a_film_atom_Å": 0.08, "it_and_its_neighbours_Å": "W 0.00 0.00 -0.10; Rh 0.00 0.00 -2.58; Rh -1.33 -1.89 -1.15; Rh 1.33 1.89 -1.15; Rh 2.23 -0.62 -1.16; Rh -2.23 0.62 -1.16; Rh 0.88 -2.49 0.06; Rh -0.88 2.49 0.06"}}, {"site_under_the_outermost_atoms_Å": 1.2, "the_guest_lies": "in the site", "formation_energy_eV": {"rev-vdW-DF2": -1.29, "RPBE": -1.24, "BEEF-vdW": -1.18, "r²SCAN+rVV10": -1.32, "range": "0.14 eV, 11% of their mean size", "signs": "agree"}, "energy_over_that_at_5.2_Å_eV": {"rev-vdW-DF2": -0.19, "RPBE": -0.17, "BEEF-vdW": -0.13, "r²SCAN+rVV10": -0.23, "range": "0.10 eV, 56% of their mean size", "signs": "agree"}, "in_rev-vdW-DF2": {"move_off_the_site_Å": 0.05, "height_over_the_clean_face's_outermost_atoms_Å": -1.15, "nearest_neighbours_Å": {"Rh": [2.58, 2.58, 2.58, 2.58, 2.67, 2.68, 2.73, 2.73, 2.73, 2.73, 2.75]}, "bader_charge_e": 1.07, "largest_move_of_a_film_atom_Å": 0.06, "it_and_its_neighbours_Å": "W 0.00 0.00 -1.15; Rh 1.32 1.86 0.04; Rh -1.32 -1.86 0.04; Rh 2.21 -0.62 0.03; Rh -2.21 0.62 0.03; Rh 0.89 -2.52 -1.23; Rh -0.89 2.52 -1.23; Rh 1.35 1.90 -2.57; Rh -1.35 -1.90 -2.57; Rh 2.24 -0.63 -2.57; Rh -2.24 0.63 -2.57; Rh 0.00 0.00 -3.90"}}, {"site_under_the_outermost_atoms_Å": 4.0, "the_guest_lies": "in the site", "formation_energy_eV": {"rev-vdW-DF2": -1.2, "RPBE": -1.17, "BEEF-vdW": -1.14, "r²SCAN+rVV10": -1.19, "range": "0.06 eV, 5% of their mean size", "signs": "agree"}, "energy_over_that_at_5.2_Å_eV": {"rev-vdW-DF2": -0.1, "RPBE": -0.1, "BEEF-vdW": -0.08, "r²SCAN+rVV10": -0.11, "range": "0.03 eV, of values near zero", "signs": "agree"}, "in_rev-vdW-DF2": {"move_off_the_site_Å": 0.03, "height_over_the_clean_face's_outermost_atoms_Å": -3.92, "nearest_neighbours_Å": {"Rh": [2.65, 2.65, 2.66, 2.66, 2.66, 2.66, 2.67, 2.68, 2.68, 2.69, 2.69, 2.7]}, "bader_charge_e": 1.09, "largest_move_of_a_film_atom_Å": 0.08, "it_and_its_neighbours_Å": "W 0.00 0.00 -3.92; Rh -1.34 -1.89 -5.22; Rh 1.34 1.89 -5.22; Rh 2.23 -0.63 -5.22; Rh -2.23 0.63 -5.22; Rh 0.89 -2.51 -3.94; Rh -0.89 2.51 -3.94; Rh 0.00 0.00 -6.59; Rh -1.34 -1.90 -2.58; Rh 1.34 1.90 -2.58; Rh 2.24 -0.63 -2.58; Rh -2.24 0.63 -2.58; Rh 0.00 0.00 -1.22"}}, {"site_under_the_outermost_atoms_Å": 5.2, "the_guest_lies": "in the site", "formation_energy_eV": {"rev-vdW-DF2": -1.11, "RPBE": -1.07, "BEEF-vdW": -1.05, "r²SCAN+rVV10": -1.08, "range": "0.06 eV, 6% of their mean size", "signs": "agree"}, "in_rev-vdW-DF2": {"move_off_the_site_Å": 0.01, "height_over_the_clean_face's_outermost_atoms_Å": -5.24, "nearest_neighbours_Å": {"Rh": [2.64, 2.65, 2.65, 2.65, 2.65, 2.66, 2.66, 2.68, 2.7, 2.7, 2.7, 2.7]}, "bader_charge_e": 1.08, "largest_move_of_a_film_atom_Å": 0.05, "it_and_its_neighbours_Å": "W 0.00 0.00 -5.24; Rh 0.00 0.00 -2.59; Rh -1.34 -1.89 -3.95; Rh 1.34 1.89 -3.95; Rh -2.23 0.63 -3.95; Rh 2.23 -0.63 -3.95; Rh 0.89 -2.51 -5.23; Rh -0.89 2.51 -5.23; Rh 0.00 0.00 -7.92; Rh -1.34 -1.90 -6.61; Rh 1.34 1.90 -6.61; Rh 2.24 -0.63 -6.61; Rh -2.24 0.63 -6.61"}}], "run_times": ["rev-vdW-DF2 single points on a crystal at several volumes in VASP, 2 runs (1 atoms): 361 to 403 s each on 16 vCPUs (AMD EPYC).", "RPBE single points on a crystal at several volumes in VASP, 2 runs (1 atoms): 21 to 28 s each on 16 vCPUs (AMD EPYC, Intel Xeon).", "BEEF-vdW single points on a crystal at several volumes in VASP, 2 runs (1 atoms): 228 to 242 s each on 16 vCPUs (Intel Xeon).", "r²SCAN+rVV10 single points on a crystal at several volumes in VASP, 2 runs (1 atoms): 82 to 94 s each on 16 vCPUs (AMD EPYC).", "a search with the learned potential PET-MAD, 5 runs (48 atoms): 25 to 74 s each on 16 vCPUs (AMD EPYC, Intel Xeon).", "rev-vdW-DF2 relaxation of a slab in VASP, with the learned potential PET-MAD choosing the steps, 6 runs (48 atoms): 683 to 1,143 s each on 16 vCPUs (AMD EPYC, Intel Xeon).", "rev-vdW-DF2 single point on a slab in VASP, with Bader's charges by critic2, 5 runs (48 atoms): 660 to 868 s each on 16 vCPUs (AMD EPYC, Intel Xeon).", "RPBE, BEEF-vdW and r²SCAN+rVV10 single points on a slab in VASP, 5 runs (48 atoms): 1,880 to 4,843 s each on 16 vCPUs (AMD EPYC, Intel Xeon).", "rev-vdW-DF2 test for spin in VASP, 5 runs (48 atoms): 1,930 to 10,252 s each on 16 vCPUs (AMD EPYC, Intel Xeon)."]}